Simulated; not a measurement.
{"material": "Pnma NiSi(001) on Pm-3m YZn(100)", "family": "joints between two conductors", "design": {"substrate": "YZn", "film": "NiSi", "fit": 1}, "method": "One abrupt interface between two stoichiometric slabs in vacuum, at 0 K, with the film strained to the substrate. Indices are on the axes of each space group's standard setting. Each crystal was relaxed beforehand in r²SCAN+rVV10 in VASP. The learned potential PET-MAD ranked its faces and endings, and with D3 chose the arrangement, and but for magnetic metals and some other magnets set the film's thinning and inner displacements and each slab's far face, which DFT holds as they are. r²SCAN+rVV10 in our DFT code (PAW, 480 eV, dipole correction) relaxed up to 6 Å on each side of the interface, and the same atoms of each slab alone, for up to three pairs of endings. The values are those of the pair with the highest work of separation less the cost of its two cuts, which is the potential's less what the bare slabs gain in DFT.", "check_against_measurements": {"summary": "The works were compared with published values for 30 pairs. The 6 pairs of solid elements, whose values rest on estimated surface energies, were 0.27 J/m² off (root mean square), but the 24 of a metal on a carbide, nitride or boride, mostly measured as liquid drops and then raised by 28% (the median by which the solid metals' calculated surface energies exceed their liquids' measured surface tensions), were 1.3 J/m² too high on average, and their differences hardly beat predicting none (1.15 against 1.26 J/m²). The work functions of 41 faces, nearly all of elements, were 0.31 eV off, and 0.11 eV too low on average. Works between other compounds, and the distance, are unchecked. About a fifth of the library was added after this comparison: most of its magnets, ordered alloys and semimetals, every crystal of over 24 atoms, and those with Pr, Nd or a noble gas.", "properties": {"work of separation": {"bar": "missed, with an error in a change of 1.18 J/m², against a bar of 0.45 and 1.44 for predicting no change", "least_change_taken_as_resolved": "1.45 J/m²"}, "contact potential": {"bar": "missed, with an error in a change of 0.41 eV, against a bar of 0.30 and 0.82 for predicting no change", "least_change_taken_as_resolved": "0.45 eV"}}}, "warnings": ["Nothing tests how far the two crystals would react in time, or whether this interface could be grown. Other faces, endings or oxygen contents can give very different values."], "caution": "Some of these results are doubtful; see the notes after them.", "substrate": {"formula": "YZn", "space_group": "Pm-3m", "lattice_lengths_A": [3.553, 3.553, 3.553], "face": "(100)", "cells_in_the_ending": 1, "outer_planes_before_relaxing": "Y, Zn at 1.8 Å", "on_the_relaxed_bare_face": "each element's outermost atom lies at a depth of 0.0 Å for Y and 1.6 Å for Zn", "bare_work_function_eV": 3.18}, "film": {"formula": "NiSi", "space_group": "Pnma", "lattice_lengths_A": [5.109, 3.329, 5.567], "face": "(001)", "cells_in_the_ending": 1, "outer_planes_before_relaxing": "Si, Ni at 0.6 Å, Ni at 1.3 Å, Si at 1.9 Å", "on_the_relaxed_bare_face": "each element's outermost atom lies at a depth of 0.0 Å for Si and 1.0 Å for Ni", "note": "The lattice lengths are the unstrained crystal's, and the bare levels the strained film's.", "bare_work_function_eV": 4.59}, "fit": "3 cells of NiSi(001) on 4 of YZn(100), with [100] along [011], in 50.5 Å² and 92 atoms; the film is strained by +0.6% and −1.7% in the plane and +0.6% along its normal", "values": {"work_of_separation_J_per_m2": 3.88, "shortest_distance_across_A": 2.73, "contact_potential_eV": 1.41}, "standard_errors": {}, "definitions": {"work_of_separation_J_per_m2": "The energy to part the interface into two relaxed slabs, with the film still strained.", "shortest_distance_across_A": "The shortest distance between an atom of the substrate and one of the film.", "contact_potential_eV": "The film's work function less the substrate's, on the bare faces that join."}, "search": ["the learned potential PET-MAD, with D3's dispersion, relaxed 32 placings of 2 pairs of endings, and has a work of separation of 4.00 J/m² for this one", "YZn ends, before relaxing and in one cell of its face, in Y, Zn at 1.8 Å", "NiSi ends, before relaxing and in one cell of its face, in Si, Ni at 0.6 Å, Ni at 1.3 Å, Si at 1.9 Å"], "other_endings": ["in the same DFT with YZn ending in Zn, Y at 1.8 Å, which ranks 0.95 J/m² behind: contact potential +0.24 eV and work of separation 2.94 J/m², with a bare work function of 4.34 eV for YZn and Ni–Zn nearest across (its joined cell's furthest atom, of Zn, moved 1.71 Å; less sure, for a rearranged joined cell and a rearranged bare slab)"], "bonding": "shortest distance across 2.73 Å (Si–Y, the film's atom first); contacts within 1.17 times their covalent radii and 0.7 Å of both atoms' shortest: Si–Y 23.8 per nm² at 2.73–3.15 Å, Ni–Y 27.7 per nm² at 2.84–3.53 Å", "structure": {"cell_A": [[3.553, 3.553, 0.0], [-7.106, 7.106, 0.0], [0.0, 0.0, 40.32]], "symbols": "Zn Y Zn Y Zn Y Zn Y Zn Y Zn Y Zn Y Zn Y Zn Y Zn Y Zn Y Zn Y Zn Y Zn Y Zn Y Zn Y Si Ni Ni Si Si Ni Ni Si Si Ni Ni Si Si Ni Ni Si Si Ni Ni Si Si Ni Ni Si Si Ni Ni Si Si Ni Ni Si Si Ni Ni Si Si Ni Ni Si Si Ni Ni Si Si Ni Ni Si Si Ni Ni Si Si Ni Ni Si Si Ni Ni Si", "substrate_atoms": 32, "positions_from_the_learned_potential_A": [[-1.78, 5.33, 6.84], [-0.0, 7.1, 8.44], [-1.77, 5.33, 10.23], [-3.55, 3.55, 12.0], [-1.78, 5.33, 13.78], [-0.01, 7.1, 15.4], [-1.81, 5.3, 17.11], [-0.05, 7.07, 18.67], [-1.78, 8.88, 6.84], [-3.55, 7.1, 8.44], [-5.33, 5.33, 10.23], [-3.55, 7.11, 12.0], [-5.33, 5.33, 13.78], [-3.58, 7.13, 15.63], [-5.4, 5.41, 17.32], [-3.36, 6.92, 19.31], [-5.33, 8.88, 6.84], [-3.55, 10.65, 8.44], [-5.33, 8.88, 10.23], [0.0, 0.0, 12.0], [1.78, 1.78, 13.78], [0.01, 0.01, 15.55], [1.82, 1.82, 17.48], [0.06, 0.07, 19.22], [1.78, 5.33, 6.84], [-0.0, 3.55, 8.44], [-1.77, 1.78, 10.23], [0.0, 3.55, 12.0], [-1.78, 1.78, 13.78], [0.02, 3.53, 15.63], [-1.7, 1.71, 17.32], [-0.19, 3.75, 19.31], [-3.16, 6.32, 33.48], [-0.94, 6.18, 33.06], [-2.69, 4.43, 32.41], [-1.4, 8.09, 31.94], [-1.5, 5.62, 30.9], [-3.78, 5.7, 30.35], [-1.99, 7.49, 29.7], [-3.26, 3.86, 29.1], [-3.17, 6.32, 28.17], [-0.88, 6.24, 27.57], [-2.65, 4.46, 26.9], [-1.39, 8.09, 26.31], [-1.48, 5.64, 25.37], [-3.73, 5.64, 24.71], [-1.99, 7.46, 24.07], [-3.29, 3.83, 23.32], [-3.16, 6.38, 22.42], [-0.87, 6.25, 21.65], [-2.64, 4.48, 21.21], [-1.37, 8.45, 20.73], [1.58, 1.59, 33.48], [-3.31, 8.54, 33.06], [-5.05, 6.8, 32.41], [3.34, 3.35, 31.94], [-3.87, 7.98, 30.9], [0.95, 0.96, 30.35], [2.74, 2.75, 29.7], [-5.63, 6.23, 29.1], [1.57, 1.58, 28.17], [-3.24, 8.61, 27.57], [-5.02, 6.83, 26.9], [3.34, 3.36, 26.31], [-3.82, 7.96, 25.37], [0.98, 0.99, 24.9], [2.77, 2.79, 24.2], [-5.65, 6.2, 23.57], [1.58, 1.59, 22.85], [-3.36, 8.73, 21.92], [-5.2, 7.0, 21.48], [1.87, 1.88, 20.37], [-0.79, 3.95, 33.48], [1.43, 3.81, 33.06], [-0.32, 2.06, 32.41], [0.97, 5.72, 31.94], [0.87, 3.25, 30.9], [-1.42, 3.33, 30.35], [0.37, 5.12, 29.7], [-0.89, 1.49, 29.1], [-0.8, 3.95, 28.17], [1.49, 3.87, 27.57], [-0.28, 2.09, 26.9], [0.98, 5.72, 26.31], [0.84, 3.3, 25.37], [-1.47, 3.38, 24.71], [0.34, 5.13, 24.07], [-0.91, 1.47, 23.56], [-0.73, 3.96, 22.42], [1.62, 3.75, 21.92], [-0.12, 1.91, 21.48], [1.34, 5.75, 20.74]], "relaxed_positions_A": [[-1.78, 5.33, 6.84], [-0.0, 7.1, 8.44], [-1.77, 5.33, 10.23], [-3.55, 3.55, 12.0], [-1.78, 5.33, 13.78], [-0.02, 7.09, 15.38], [-1.82, 5.29, 17.06], [-0.07, 7.05, 18.68], [-1.78, 8.88, 6.84], [-3.55, 7.1, 8.44], [-5.33, 5.33, 10.23], [-3.55, 7.11, 12.0], [-5.33, 5.33, 13.78], [-3.58, 7.13, 15.61], [-5.39, 5.39, 17.28], [-3.36, 6.91, 19.32], [-5.33, 8.88, 6.84], [-3.55, 10.65, 8.44], [-5.33, 8.88, 10.23], [0.0, 0.0, 12.0], [1.78, 1.78, 13.78], [0.02, 0.02, 15.54], [1.84, 1.84, 17.48], [0.06, 0.07, 19.23], [1.78, 5.33, 6.84], [-0.0, 3.55, 8.44], [-1.77, 1.78, 10.23], [0.0, 3.55, 12.0], [-1.78, 1.78, 13.78], [0.02, 3.53, 15.61], [-1.72, 1.72, 17.27], [-0.2, 3.75, 19.32], [-3.15, 6.32, 33.5], [-0.94, 6.18, 33.09], [-2.68, 4.43, 32.44], [-1.39, 8.09, 31.96], [-1.49, 5.62, 30.93], [-3.78, 5.7, 30.37], [-1.99, 7.49, 29.72], [-3.25, 3.86, 29.12], [-3.17, 6.32, 28.19], [-0.87, 6.24, 27.6], [-2.65, 4.46, 26.93], [-1.39, 8.09, 26.33], [-1.47, 5.65, 25.38], [-3.73, 5.64, 24.74], [-1.99, 7.46, 24.07], [-3.27, 3.84, 23.32], [-3.15, 6.38, 22.42], [-0.86, 6.26, 21.71], [-2.64, 4.48, 21.22], [-1.37, 8.46, 20.75], [1.58, 1.59, 33.5], [-3.3, 8.55, 33.09], [-5.05, 6.8, 32.44], [3.34, 3.35, 31.96], [-3.86, 7.98, 30.93], [0.96, 0.96, 30.37], [2.75, 2.75, 29.72], [-5.62, 6.23, 29.12], [1.57, 1.58, 28.19], [-3.24, 8.61, 27.6], [-5.02, 6.83, 26.93], [3.35, 3.36, 26.33], [-3.82, 7.95, 25.37], [0.99, 0.99, 24.93], [2.78, 2.78, 24.21], [-5.64, 6.21, 23.57], [1.57, 1.58, 22.86], [-3.35, 8.72, 21.95], [-5.19, 7.0, 21.49], [1.87, 1.88, 20.39], [-0.79, 3.95, 33.5], [1.43, 3.81, 33.09], [-0.31, 2.06, 32.44], [0.98, 5.72, 31.96], [0.87, 3.25, 30.93], [-1.41, 3.33, 30.37], [0.38, 5.12, 29.72], [-0.89, 1.49, 29.12], [-0.8, 3.95, 28.19], [1.5, 3.87, 27.6], [-0.28, 2.1, 26.93], [0.98, 5.73, 26.33], [0.84, 3.3, 25.37], [-1.48, 3.38, 24.74], [0.35, 5.12, 24.07], [-0.9, 1.48, 23.57], [-0.74, 3.96, 22.42], [1.6, 3.76, 21.95], [-0.12, 1.92, 21.49], [1.34, 5.74, 20.75]], "largest_force_eV_per_A": 0.009}, "notes_on_the_results": {"warnings": ["The joined cell has rearranged, moving an atom of Si in NiSi by 2.1 Å, and another search could end elsewhere.", "Alone, the slab of NiSi has rearranged, moving an atom of Si by 2.0 Å, much as in the joined cell. Its bare levels are that slab's, and the work is measured against it."]}, "run_times": ["structure search with the learned potential PET-MAD and D3 (92 atoms): 155 s on 16 vCPUs (AMD EPYC).", "r²SCAN+rVV10 relaxation of a slab in our DFT code, 5 runs (32 to 92 atoms): 55 to 609 s each on 16 vCPUs (Intel Xeon).", "r²SCAN+rVV10 single point of a slab in our DFT code, 5 runs (32 to 92 atoms): 33 to 381 s each on 16 vCPUs (Intel Xeon)."]}